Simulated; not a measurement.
{"formula": "Y3CSe2", "space_group": "Fddd", "property": "band gap", "method": {"name": "HSE06, without phonons or spin–orbit coupling", "program": "dft", "known_error": "In our tests HSE06 closed several narrow gaps, of up to 0.3 eV, and an optical one of 0.75 eV. A zero can also be false where the real crystal has a lower symmetry."}, "notes": ["The calculation keeps the crystal's symmetry, so it could miss a gap that needs orbitals or charges to order, or atoms to pair."], "caution": "The crystal's structure or ground state is in some doubt; see the notes after the results.", "structure": {"origin_choice": 2, "cell": {"a": 7.957, "b": 11.122, "c": 23.209}, "sites": [["Y", "16e", 0.3335, 0.125, 0.125], ["Y", "32h", 0.106, 0.3569, 0.2159], ["C", "16g", 0.125, 0.125, 0.041], ["Se", "16g", 0.125, 0.125, 0.3788], ["Se", "16g", 0.125, 0.125, 0.5456]], "relaxed_in": "r²SCAN", "starting_structure": "a guess, made by putting other elements into another crystal's structure, and relaxing or resizing it with learned potentials"}, "values": {"band_gap_eV": 0.0}, "ground_state": {"method": "r²SCAN", "program": "dft", "energy_above_hull_meV_per_atom": 0, "band_gap_eV": 0.0, "magnetic_order": "none"}, "notes_on_the_results": {"notes": ["The remaining notes are on the crystal's structure and ground state.", "Learned potentials relaxed some other structures of this formula and put them higher, and DFT didn't calculate them, so one may still be lower."]}, "run_times": {"this_property": ["HSE06 single point with band energies (24 atoms, 32 k-points, bands at 7 k-points): 34 s on 32 vCPUs (AMD EPYC)."]}}